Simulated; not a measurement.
{"formula": "PbS", "space_group": "Pm-3m", "property": "surface energy and work function", "of": {"face": "(2 1 1)", "termination": "PbS, with PbS at 1.49 Å beneath it as cut"}, "method": {"name": "r²SCAN on a slab", "program": "dft", "known_error": "In our r²SCAN tests, work functions were 0.2 eV too low on average and up to 0.7 (37 faces of 16 crystals), and five elements' mean surface energies within 21% of measurement; compounds' are untested."}, "notes": ["The surface stress is rough: in our test on one face of a metal, it went from 0.8 to 1.9 N/m with the mesh and the thickness.", "The cut breaks 24.7 Pb–S (3.15 Å) bonds per nm², besides 12.3 Pb–Pb (3.64 Å) contacts, for the two new faces together.", "The slab is bare and stoichiometric. A learned potential (PET-OMat) chose its cut and starting positions, from which r²SCAN relaxed it, with its middle held. A reconstruction may have been missed, and no other thickness was tried.", "The values leave out spin–orbit coupling."], "caution": "Some of these results are doubtful; see the notes after them.", "structure": {"cell": {"a": 3.637}, "sites": [["Pb", "1a", 0, 0, 0], ["S", "1b", 0.5, 0.5, 0.5]], "relaxed_in": "r²SCAN", "starting_structure": "a calculated one from the Materials Project", "slab": {"atoms": 20, "thickness_A": 14.8, "surface_cell": {"a": 5.14, "b": 6.3, "gamma": 90.0}}}, "values": {"surface_energy_J_per_m2": null, "work_function_eV": null, "tensile_surface_stress_averaged_over_directions_N_per_m": -0.6, "outer_atoms_move_out_from_slab_middle_A": {"S": -0.06, "Pb": -0.27}}, "ground_state": {"method": "r²SCAN", "program": "dft", "energy_above_hull_meV_per_atom": 265, "magnetic_order": "none"}, "notes_on_the_results": {"notes": ["Relaxed in a learned potential, the crystal would itself distort in this face's cell. That may have lowered the surface energy by up to 0.17 J/m², so it isn't given as a value. The slab's free planes may have distorted too, so its other values are less sure.", "The crystal has next to no gap, but the slab has one of 0.58 eV, and its Fermi level is taken at the middle of that. So its levels are unreliable, and aren't given as values.", "The atoms of so soft a crystal can stay where the learned potential left them, with forces under the limit, so the outer atoms' moves are unsure.", "The remaining notes are on the crystal's structure and ground state.", "The crystal lies 265 meV per atom above another structure of this formula, a measured one (COD 9013402) in space group Fm-3m.", "Spin–orbit coupling takes the ground state's density of states at the Fermi level from 0.18 to 0.35 per eV per atom."]}, "run_times": {"this_property": ["The learned potential PET-OMat, first guess at the structure, which DFT may not use (2 atoms): 9 s on 4 vCPUs (AMD EPYC).", "The learned potential PET-OMat, screening and relaxations of candidate slabs, 3 runs (at most 112 atoms): from 28 s (1 face) to 2.4 min (7 faces) on 16 vCPUs (AMD EPYC), summing to 3.8 min.", "r²SCAN relaxation in a fixed cell, 3 runs (cell with vacuum): from 28 s (16 atoms, 50 k-points, 6 steps) to 2.9 min (52 atoms, 20 k-points, 12 steps) on 16 vCPUs, summing to 4.6 min.", "r²SCAN single point, 3 runs (cell with vacuum): from 20 s (16 atoms, 120 k-points) to 85 s (52 atoms, 42 k-points) on 16 vCPUs, summing to 2.3 min.", "r²SCAN single point, 3 runs: from 21 s (2 atoms, 4,356 k-points) to 78 s (4 atoms, 2,268 k-points) on 4 vCPUs (Intel Xeon), summing to 2.4 min.", "r²SCAN single point with band energies (20 atoms, 99 k-points, bands at 22 k-points, cell with vacuum): 14 s on 16 vCPUs (AMD EPYC).", "Together these used 3.1 vCPU-hours.", "These runs were for 3 cuts of its faces together."]}}